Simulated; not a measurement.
{"formula": "Al2S3", "space_group": "Cc", "property": "band gap", "method": {"name": "HSE06, without phonons or spin–orbit coupling, but for the values that name the coupling", "program": "dft", "known_error": "In our tests on 150 semiconductors to which it gave 1 to 4 eV, HSE06 missed the measured gap by 0.3 eV on average, and was up to about 1 eV too narrow in ionic ones."}, "notes": ["Coordinates of k are in the reciprocal axes of the conventional cell."], "caution": "The crystal's structure or ground state is in some doubt; see the notes after the results.", "structure": {"cell": {"a": 6.414, "b": 11.27, "c": 6.36, "beta": 108.66}, "sites": [["Al", "4a", 0, 0.0843, 0], ["Al", "4a", 0.0318, 0.2529, 0.5029], ["S", "4a", 0.1423, 0.4095, 0.3679], ["S", "4a", 0.1431, 0.0799, 0.3798], ["S", "4a", 0.1518, 0.2458, 0.8834]], "relaxed_in": "r²SCAN", "starting_structure": "a calculated one from the Alexandria database"}, "values": {"band_gap_eV": 3.62, "gap_type": "direct", "valence_top_at": "zone-boundary point k = (0, 1, 0)", "conduction_bottom_at": "zone-boundary point k = (0, 1, 0)", "least_direct_gap_eV": 3.62, "band_gap_with_spin_orbit_eV": 3.62}, "measured": ["Measured on Al2S3 (wurtzite): band gap 4.1 eV (298 K).", "Measured on Al2S3 (α, P61): band gap 4.1 eV (300 K).", "Measured on Al2S3 (P61): band gap 4.1 eV."], "ground_state": {"method": "r²SCAN", "program": "dft", "energy_above_hull_meV_per_atom": 7, "band_gap_eV": 3.05, "magnetic_order": "none"}, "notes_on_the_results": {"notes": ["Spin–orbit coupling doesn't change the gap in r²SCAN on this structure, and so is taken not to change HSE06's.", "The remaining notes are on the crystal's structure and ground state.", "The crystal lies 7 meV per atom above another structure of this formula, one from the Materials Project in space group I4_1/amd."]}, "run_times": {"this_property": ["HSE06 single point with band energies (10 atoms, 3×3×3 k-mesh, bands at 5 k-points): 9 s on 16 vCPUs (AMD EPYC).", "r²SCAN+SOC single point with band energies (10 atoms, 36 k-points, with a search for the band edges over many further k-points): 23 s on 16 vCPUs (AMD EPYC).", "Together these used 8.5 vCPU-minutes.", "Of these, the runs added for a study of the band edges with spin–orbit coupling (methods run: r²SCAN+SOC) used 6.1 vCPU-minutes.", "A calculation may also rest on runs that weren't added for it."]}}